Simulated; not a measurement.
{"formula": "IrSiSe", "space_group": "P2_1/c", "property": "refractive index and optical absorption", "method": {"name": "r²SCAN by independent particles, moved to HSE06's gap, without excitons, local fields, phonons or spin–orbit coupling", "program": "dft", "known_error": "In our tests on 54 crystals with direct gaps over 1.2 eV, it missed the refractive index measured below the gap by 3% on average, while Abbe numbers were about a quarter too high, and absorption near the edge was often only half the measured."}, "notes": ["If p, d or f levels of Ir form a band edge, spin–orbit coupling mixes them, which can shrink the spread between polarisations.", "The onsets share the error of HSE06's gap. In our tests on nine compounds of Pd, Pt or Ir without moments, none an oxide, fluoride or chloride, HSE06 missed the measured gap by 0.3 eV on average, either way.", "Coordinates of k are in the reciprocal axes of the conventional cell.", "The remaining notes are on the crystal's structure and ground state.", "The gap in r²SCAN is typically 20 to 30% too narrow, by our tests."], "values": {"refractive_index_at_long_wavelengths": 3.69, "electronic_permittivity": 13.6, "refractive_index_at_589_nm": 4.39, "refractive_index_at_589_nm_by_polarisation": {"at 10° from c": 4.12, "at 12° from a": 4.46, "along b": 4.59}, "birefringence_at_long_wavelengths": 0.215, "birefringence_at_589_nm": 0.472, "abbe_number": null, "onset_of_direct_absorption_at_1_per_μm_eV": 1.75, "onset_above_band_gap_eV": 0.13, "onset_of_direct_absorption_at_10_per_μm_eV": 2.11, "direct_absorption_at_589_nm_per_μm": 10, "efficiency_of_an_ideal_solar_cell_0.5_μm_thick_by_direct_absorption_percent": 25.3}, "structure": {"cell": {"a": 6.073, "b": 6.058, "c": 6.115, "beta": 112.23}, "sites": [["Ir", "4e", 0.2195, 0.0107, 0.2064], ["Si", "4e", 0.1518, 0.1384, 0.8237], ["Se", "4e", 0.3402, 0.6157, 0.1388]], "relaxed_in": "r²SCAN", "starting_structure": "a guess, made by putting other elements into another crystal's structure, and relaxing or resizing it with learned potentials"}, "ground_state": {"method": "r²SCAN", "program": "dft", "energy_above_hull_meV_per_atom": 0, "magnetic_order": "none"}, "notes_on_the_results": {"notes": ["Every transition is moved up by 0.43 eV, which makes the least direct gap 1.75 eV, as in HSE06. The band gap in HSE06 is 1.61 eV, and without phonons nothing is absorbed between the two.", "The transition across r²SCAN's least direct gap, at a point near k = (0.12, 0.43, −0.49), is allowed: its Kane energy 2|p|²/m is 1.55 eV, as a mean over polarisations.", "Some polarisation reaches 1 per μm at 1.75 eV, and at 2.01 eV all of them do, a spread of 0.26 eV. The first polarisation lies along b and the last at 40° from a, 90° apart.", "Up to 9 eV, the mean ε₂, smoothed, has a peak of 19 at 4.9 eV.", "Light of 589 nm lies above the direct gap, so the index there is the real part of a complex one, which we haven't tested and which can change fast with the wavelength. The mean index doesn't rise from 656 nm to 486, where it is 4.36 and 4.34, so it has no Abbe number.", "Sunlight (AM1.5G) offers 25.0 mA/cm² above the band gap of 1.61 eV, of which a film 500 nm thick on a mirror, with no reflection at its front, absorbs 21.0 by direct transitions. With only the radiative loss of a perfect absorber with that gap, a film's efficiency would be 25.3%."]}, "run_times": {"this_property": ["HSE06 single point with band energies (12 atoms, 80 k-points, bands at 9 k-points): 45 s on 16 vCPUs (AMD EPYC).", "r²SCAN single point with independent-particle optics, 2 runs (12 atoms, 72 k-points): 15 s (1 k-point for the optics, 37 empty bands) and 7.3 min (63 empty bands) on 4 vCPUs (AMD EPYC).", "Together these used 42 vCPU-minutes."]}}